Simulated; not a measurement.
{"film": "amorphous In–Ga oxide (In:Ga = 1:2)", "defect": "a proton", "series": "Protons in whole cells of amorphous In–Ga–Zn oxides, from film to film", "method": "Plane-wave PAW DFT in our DFT code, at the one k-point (¼, ¼, ¼) and at the film's own fixed lattice. r²SCAN found the structures, with the middle of a smooth cutoff at 330 eV in the searches and then at 540 eV. HSE06, DD-PBE0 and HISS are single points at those structures, at 510 eV. DD-PBE0 has 1/ε∞ = 0.284 of exact exchange, by the film's calculated ε∞, and HISS is a double range-separated hybrid. An even number of electrons was relaxed without spin, and then tested for a lower magnetic state in r²SCAN, but not in the hybrids. \"HSE06, relaxed\" has each structure converged again in HSE06. The search alone was at the k-point (½, ½, ½). A site is named by the metals about its O in the perfect film. The proton was relaxed from three starts on every O, and from more on the lower ones, with no anneal of the film. The hydride was relaxed in holes throughout the cell, and again about the lowest. A minimum or a hop wasn't kept if its atoms that move over 0.5 Å are 20 or more, and form a chain across the cell, and so join their own images. A glass can relax for good when it's disturbed. So at low or limiting minima the defect was undone and the film relaxed, and any gain of over 0.05 eV was added back there, and at each minimum that is nearer to that film than to the first. That test can miss a gain, so a low site may still owe some of its depth to one. It can also find a gain that a form hadn't taken, which puts that form too high. At −1, H was also searched throughout the cell as a hydroxyl beside two electrons that metals trap, mostly by drawing two metals together as the O between them made way. That search was at (¼, ¼, ¼), and passed over any form whose undoing left the glass itself lower. Each such form has its own correction for images. It had no hops, so how fast it arises is unknown. Hops between those minima were then tried in rounds, the likeliest to carry the flow first, by nudged elastic bands or from guessed saddles, and each saddle was converged and relaxed down both sides. It gets the lesser of their gains, and lies no lower than either. A converged elastic band also joins its own ends, at its top, and a low one that failed to was run longer, with twice the images. A band can step over a narrow saddle or a gain, or pass through a minimum or a hop that spans the cell, and so may join its ends too low. The search paired only minima whose O lie within 3.5 Å in the perfect film, and tried at most two hops between two O. But the film can shift two O together, so a last stage also allowed pairs whose O lie further apart, and any hop that was guessed to be low. It tried those that were likely to lower the way across, in up to six rounds. The long-range barrier is the top of the lowest way that was found from a site to its own periodic image, over the cell's lowest site, without the zero-point energy. The diffusivity D is that of one defect in equilibrium on the whole periodic network, as the mean of three axes. The search aims at the lowest way in any direction, so D is often that of one channel, which repeats from cell to cell. Rates are from harmonic transition-state theory with quantum modes and no thermal expansion, times Skodje and Truhlar's tunnelling factor for a parabolic barrier. A prefactor is one saddle's rate divided by exp(−barrier/kT), so it includes the zero-point energy, which the barrier leaves out. Every method's rate has r²SCAN's prefactor, in which any other mode within 15 cm⁻¹ of zero counts as 15. The modes are the whole cell's, at the search's settings. A site's share of the time includes its vibrations' free energy, and a rate from the lowest site counts only for that site's share. Only the sites and saddles that matter most were converged at 540 eV, and have their own hybrids and modes. The rest keep the search's energies, moved as those moved on average, though a hybrid can reorder them by a few tenths of an eV. A linear fit of ours, of the hybrids' energies to interatomic distances, then picked any further minima of charge +1 that a hybrid might put under the lowest, and up to three of those were converged too. One was passed over if it lay in another relaxed film, or if its own or a neighbour's undoing showed a gain in r²SCAN, or by that fit one of over half its depth in a hybrid. No value is the fit's. It also picked saddles to converge, where their assumed heights made a hybrid's way across seem too low or too high. A step's free energy is never taken as lower than that of either end. Where unconverged minima more than halved D in that way, the weightiest were converged too. A missed hop would make D too low, and a missed deeper site too high. A real film also has rarer and deeper sites than one cell, and other defects that trap, so fewer defects should move more slowly there. A formation energy has the Fermi level at the same method's conduction edge, with the atoms at rest, counts O from ½O₂ and H from ½H₂, and has Kumagai and Oba's correction for a charge's images, as the mean over the cell's converged structures at that charge. The level is the Fermi level at which the lowest forms that were found at the two charges tie, wherever they lie in the cell. It's counted from that edge, so one in the gap is negative. D at the edge is for the Fermi level at the conduction edge, if the proton freely becomes the cell's lowest hydride or, where that was searched, its lowest hydroxyl beside two trapped electrons, which are assumed not to move. It counts H's own three modes in each. A hydride can in fact hop, which may raise it by several decades where the (+1/−1) level is in the gap, while a lower form at −1 would lower it. In, Ga and Zn count as bonded to O within 2.65, 2.35 and 2.5 Å, and to H within 2.45, 2.2 and 2.25. A bond to O is broken or made if it passes that by 0.15 Å on both sides.", "film's_making": "The film is modelled by 8 cubic, periodic and stoichiometric cells of 180 atoms, with no surface and no hydrogen of their own. A learned potential cooled each from a melt, at 10 K/ps from 1,900 to 700 K, at no pressure. r²SCAN relaxed the cells to zero pressure, though a cube keeps a shear stress of about 1 GPa, and aged them: it put a vacancy (neutral, and +2) or a proton at each O, or a hydride beside each metal atom, relaxed, undid that and relaxed again, and kept any form that was over 0.04 eV lower with no O–O or metal–metal bond. A wider search can still find lower ones. A sputtered or ALD film isn't made so, and its structure may differ.", "known_errors": "In six cells of different compositions, r²SCAN's search went on with more starts at every O and about 70% more hops, but within its limits on which minima it pairs. That moved the barrier by at most 0.04 eV (3%), and D at 300 °C by at most 0.4 of a decade. An anneal by a learned potential, of 32 ps at up to 900 K, then led to a deeper site in two, by 0.12 and 0.18 eV (9 and 15% of the barrier, and about a decade in D), or in all six, by up to 0.5, if changes that span the cell count. In 14 cells the lowest site and the two weightiest saddles were converged again in a cell eight times as large, in r²SCAN at the lower cutoff and with no new search. The heights of 27 saddles moved by 0.12 eV (root mean square; 9% of the mean barrier), and by up to 0.3, while 1 didn't converge. None of those cells was of lowered density. Some of a site's depth in a hybrid may be a gain of the film's that r²SCAN lacks. The remaining tests were of single hops in such films. At the full cutoff and with opposite finite differences, 12 hops' r²SCAN prefactors moved by 0.08 of a decade (root mean square; 20%), but the harmonic approximation itself wasn't tested. At the same structures, 31 r²SCAN barriers differed in VASP by 0.05 eV (root mean square; 6%). Against the RPA at the same structures, 36 barriers of defects with H were on average 12% lower in r²SCAN, and 7 to 8% in HSE06 and DD-PBE0, while HISS's scattered by 12%. For 24 of bare vacancies, the root mean square difference was 5% in HSE06 and DD-PBE0, 10% in r²SCAN and 14% in HISS.", "lab_check": "For H⁺ in crystalline In₂O₃, HSE06's diffusivity at 450 °C was 6 times the measured one, within our bar of 30 times, but its activation energy was 44% (0.21 eV) too high, which misses our bar of 25%. In amorphous InGaZnO₄, HSE06's diffusivity (a geometric mean of eight cells) was off from four measured ones by a factor of 12 (from the logarithms' root mean square), within the bar of 30, being about 12 times too low at 100 °C and 19 times too high at 400. Its activation energy was 54% (0.44 eV) over the slope through those four, which misses the bar of 25%, and the other methods' were 46 to 68% over. The search was widened after the first comparison, in which HSE06 had a factor of 14 and 61%. The four are from one study, by way of a later paper's figure, of films rich in H whose ratio we took to be 1:1:1, and don't lie on one line: deuterium's slope up to 200 °C is 0.89 eV, and H's from 300 °C is 1.29. In crystalline ZnO, where we set no bar as measured slopes disagree, HSE06's diffusivity at 300 °C was about 85 times two measured ones, which traps may lower. Models of films' anneals and transistors' drift that were built on like calculations have missed their tests against measurements.", "cell": {"name": "cell 4", "atoms": "In24 Ga48 O108", "side_Å": 13.1, "film's_density_g/cm³": 5.82, "defects_per_cm³": "4e+20"}, "search": "480 relaxations and 363 tried hops (3 of them in the last stage) gave 321 minima and 272 saddles that were kept. Of those, 4 sites and 16 tops were converged at 540 eV and kept, which in r²SCAN at 300 °C have 99% of the defect's time and 83% of the resistance. The main ones are given.", "lowest_sites": [{"site": "O 146 (InGa)", "hydrogen": [{"nearest_O_Å": 0.972, "next_O_Å": 2.31, "between_those_O_Å": 3.25, "nearest_O's_metals": "Ga at 1.92 Å (5 O), In at 2.10 Å (5 O)", "Bader_charge_e": 0.61}], "film's_change": {"furthest_move": "O by 0.76 Å", "move_over_0.5_Å": "2 O", "bonds_broken": "3 Ga–O", "bonds_made": "2 Ga–O"}, "over_the_lowest_eV": {"r²SCAN": 0.0, "HSE06": 0.0, "DD-PBE0": 0.0, "HISS": 0.0, "HSE06, relaxed": 0.0}, "share_of_the_defect's_time_in_r²SCAN": {"100 °C": "81%", "400 °C": "68%"}}, {"site": "O 146 (InGa)", "hydrogen": [{"nearest_O_Å": 0.971, "next_O_Å": 2.32, "between_those_O_Å": 3.28, "nearest_O's_metals": "Ga at 1.91 Å (5 O), In at 2.11 Å (5 O)", "Bader_charge_e": 0.61}], "film's_change": {"furthest_move": "O by 0.64 Å", "move_over_0.5_Å": "1 O", "bonds_broken": "2 Ga–O", "bonds_made": "1 Ga–O"}, "over_the_lowest_eV": {"r²SCAN": 0.03, "HSE06": 0.03, "DD-PBE0": 0.04, "HISS": 0.06, "HSE06, relaxed": 0.03}, "share_of_the_defect's_time_in_r²SCAN": {"100 °C": "16%", "400 °C": "19%"}}], "lowest_way_across_in_r²SCAN": {"steps": 22, "sites": "O 128 (Ga3), O 173 (Ga3), O 106 (Ga3), O 135 (InGa2), O 151 (In2Ga), O 146 (InGa), O 170 (In2Ga), O 75 (In3), O 83 (In2Ga), O 150 (InGa2), O 128 (Ga3)"}, "limiting_steps": [{"step": "the proton moves to another O", "top": "a saddle", "sites": ["In2Ga2", "In2Ga2"], "H_moves_Å": 2.74, "film's_change": {"furthest_move": "In by 0.61 Å", "move_over_0.5_Å": "1 In and 1 O", "bonds_broken": "1 In–O", "bonds_made": "2 In–O"}, "hydrogen": [{"nearest_O_Å": 1.173, "next_O_Å": 1.26, "between_those_O_Å": 2.41, "nearest_O's_metals": "Ga at 1.85 Å (4 O), In at 2.10 Å (6 O), In at 2.44 Å (6 O)", "Bader_charge_e": 0.6}], "atoms_within_3.5_Å_of_the_moving_H_xyz": "H 0.00 0.00 0.00; O -0.78 -0.04 -0.88; O 0.93 -0.28 0.81; Ga -0.18 -1.62 1.39; In 1.30 0.91 -1.71; Ga -0.50 -1.71 -1.61; O 1.30 -1.16 -1.90; O -1.60 -0.65 2.05; O 1.55 2.24 -0.10; O -0.83 -2.64 0.00; In 1.93 1.31 1.76; In -2.28 1.34 -1.35; O -1.68 2.43 0.40; O -0.38 2.17 -2.21; In -1.83 1.52 2.33", "imaginary_wavenumber_cm⁻¹": 748, "over_the_lowest_site_eV": {"r²SCAN": 1.55, "HSE06": 1.59, "DD-PBE0": 1.62, "HISS": 1.68, "HSE06, relaxed": 1.57}, "prefactor_from_r²SCAN's_lowest_site_THz": {"100 °C": 55.0, "200 °C": 24.0, "300 °C": 14.0, "400 °C": 10.0}, "share_of_the_network's_resistance_in_r²SCAN": {"100 °C": "44%", "400 °C": "13%"}, "sets_the_barrier_in": ["HISS", "HSE06, relaxed"]}, {"step": "the proton moves to another O, with its O–H bond whole at the top", "top": "a saddle", "sites": ["In2Ga", "In3"], "H_moves_Å": 2.81, "film's_change": {"furthest_move": "O by 0.46 Å"}, "hydrogen": [{"nearest_O_Å": 0.972, "next_O_Å": 2.12, "between_those_O_Å": 2.71, "nearest_O's_metals": "Ga at 1.87 Å (4 O), In at 2.20 Å (6 O)", "Bader_charge_e": 0.55}], "atoms_within_3.5_Å_of_the_moving_H_xyz": "H 0.00 0.00 0.00; O -0.11 0.44 0.86; O -0.06 1.22 -1.74; In 1.11 2.01 -0.07; O 1.10 -1.64 -1.29; In -0.67 -2.27 -0.29; Ga -1.92 0.48 1.33; O 2.72 0.69 0.40; O 0.35 -2.53 1.42; O -2.06 -1.29 1.73; O -3.01 0.75 -0.21; In -2.07 1.43 -1.95; Ga 3.08 -0.64 -0.99; O -0.80 3.20 -0.02; O -2.38 -2.06 -1.34", "imaginary_wavenumber_cm⁻¹": 292, "over_the_lowest_site_eV": {"r²SCAN": 1.46, "HSE06": 1.53, "DD-PBE0": 1.56, "HISS": 1.66, "HSE06, relaxed": 1.52}, "prefactor_from_r²SCAN's_lowest_site_THz": {"100 °C": 11.0, "200 °C": 10.0, "300 °C": 10.0, "400 °C": 9.8}, "share_of_the_network's_resistance_in_r²SCAN": {"100 °C": "16%", "400 °C": "7%"}}, {"step": "the proton turns on its O", "top": "a saddle", "sites": ["InGa3"], "H_moves_Å": 2.57, "film's_change": {"furthest_move": "O by 0.63 Å", "move_over_0.5_Å": "1 O"}, "hydrogen": [{"nearest_O_Å": 0.961, "next_O_Å": 1.95, "between_those_O_Å": 2.69, "nearest_O's_metals": "Ga at 1.92 Å (4 O), Ga at 2.07 Å (5 O), In at 2.42 Å (5 O)", "Bader_charge_e": 0.56}], "atoms_within_3.5_Å_of_the_moving_H_xyz": "H 0.00 0.00 0.00; O 0.90 0.21 0.25; O -1.72 0.64 0.65; Ga -1.26 -1.22 1.26; Ga 1.08 2.05 -0.26; O 0.43 -2.11 1.37; O -0.26 1.94 -1.68; Ga -1.92 1.28 -1.16; O -1.68 -1.93 -0.49; Ga 2.03 -1.04 1.46; O 0.44 -0.88 -2.61; In 2.22 -0.44 -1.67; Ga -0.78 -2.13 -2.18; O 2.66 1.52 -0.94; O 0.10 3.10 0.82; O -0.83 -0.31 3.15; O 3.05 -1.37 -0.03; Ga -1.89 1.93 2.03", "imaginary_wavenumber_cm⁻¹": 350, "over_the_lowest_site_eV": {"r²SCAN": 1.59, "HSE06": 1.63, "DD-PBE0": 1.64, "HISS": 1.69, "HSE06, relaxed": 1.62}, "prefactor_from_r²SCAN's_lowest_site_THz": {"100 °C": 17.0, "200 °C": 16.0, "300 °C": 16.0, "400 °C": 16.0}, "share_of_the_network's_resistance_in_r²SCAN": {"100 °C": "3%", "400 °C": "13%"}}, {"step": "the proton moves to another O", "top": "a saddle", "sites": ["InGa2", "Ga3"], "H_moves_Å": 1.6, "film's_change": {"furthest_move": "O by 0.64 Å", "move_over_0.5_Å": "1 O and 1 In", "bonds_broken": "1 In–O"}, "hydrogen": [{"nearest_O_Å": 1.1, "next_O_Å": 1.37, "between_those_O_Å": 2.36, "nearest_O's_metals": "Ga at 1.89 Å (4 O), Ga at 2.01 Å (5 O), Ga at 2.13 Å (6 O)", "Bader_charge_e": 0.63}], "atoms_within_3.5_Å_of_the_moving_H_xyz": "H 0.00 0.00 0.00; O -0.05 -1.05 0.33; O 0.51 1.25 0.25; Ga 1.76 -0.16 1.04; Ga -1.40 -0.93 1.65; O -2.11 -0.75 -1.40; Ga -0.29 1.86 1.88; O 2.58 -0.31 -0.74; O 0.51 0.03 -2.78; Ga -0.70 -1.36 -2.41; In -0.09 2.57 -1.28; O -1.82 0.74 2.14; O 1.06 0.61 2.65; Ga 0.78 -2.87 0.10; O 1.87 -2.08 1.57; O -0.59 -2.98 -1.40; O -1.64 2.82 0.82; Ga 2.41 0.72 -2.31", "imaginary_wavenumber_cm⁻¹": 459, "over_the_lowest_site_eV": {"r²SCAN": 1.51, "HSE06": 1.59, "DD-PBE0": 1.64, "HISS": 1.77, "HSE06, relaxed": 1.58}, "prefactor_from_r²SCAN's_lowest_site_THz": {"100 °C": 180.0, "200 °C": 87.0, "300 °C": 54.0, "400 °C": 39.0}, "share_of_the_network's_resistance_in_r²SCAN": {"100 °C": "10%", "400 °C": "10%"}, "sets_the_barrier_in": ["r²SCAN"]}, {"step": "the proton moves to another O", "top": "a saddle", "sites": ["InGa2", "InGa3"], "H_moves_Å": 1.07, "film's_change": {"furthest_move": "Ga by 0.98 Å", "move_over_0.5_Å": "1 Ga and 3 O", "bonds_broken": "5 Ga–O", "bonds_made": "1 In–O and 3 Ga–O"}, "hydrogen": [{"nearest_O_Å": 1.214, "next_O_Å": 1.24, "between_those_O_Å": 2.38, "nearest_O's_metals": "Ga at 1.91 Å (4 O), Ga at 2.06 Å (5 O), In at 2.12 Å (6 O)", "Bader_charge_e": 0.61}], "atoms_within_3.5_Å_of_the_moving_H_xyz": "H 0.00 0.00 0.00; O 0.80 0.89 0.19; O -0.29 -1.17 -0.31; In 1.89 -0.91 0.41; O -1.92 0.28 1.14; Ga -0.60 -0.69 -2.19; Ga -1.23 -1.47 1.49; O 0.60 -1.21 2.20; Ga 0.83 2.07 -1.49; O 1.00 0.46 -2.49; O -1.63 0.89 -2.06; Ga 0.82 2.34 1.42; In -2.92 1.12 -0.40; O 0.37 3.31 -0.09; O 0.45 -2.21 -2.59", "imaginary_wavenumber_cm⁻¹": 1015, "over_the_lowest_site_eV": {"r²SCAN": 1.51, "HSE06": 1.58, "DD-PBE0": 1.61, "HISS": 1.73, "HSE06, relaxed": 1.57}, "prefactor_from_r²SCAN's_lowest_site_THz": {"100 °C": 32.0, "200 °C": 13.0, "300 °C": 7.0, "400 °C": 4.7}, "share_of_the_network's_resistance_in_r²SCAN": {"100 °C": "1%", "400 °C": "1%"}, "sets_the_barrier_in": ["HSE06", "DD-PBE0"]}], "long-range_barrier_eV": {"r²SCAN": 1.51, "HSE06": 1.58, "DD-PBE0": 1.61, "HISS": 1.68, "HSE06, relaxed": 1.57}, "its_range_across_methods": {"eV": 0.16, "percent_of_their_mean": 10}, "that_barrier_plus_the_lowest_site's_formation_energy_eV": {"r²SCAN": 0.33, "HSE06": 0.52, "DD-PBE0": 0.94, "HISS": 0.86, "HSE06, relaxed": 0.55}, "level_(+1/−1)_between_the_lowest_forms,_with_H⁻_alone_at_−1,_from_the_conduction_edge_eV": {"r²SCAN": 0.96, "HSE06": 0.81, "DD-PBE0": 0.37, "HISS": 0.41, "HSE06, relaxed": 0.77}, "that_level_with_the_lower_of_H⁻_and_a_hydroxyl_beside_two_trapped_electrons_eV": {"r²SCAN": 0.65, "HSE06": 0.53, "DD-PBE0": 0.13, "HISS": 0.3, "HSE06, relaxed": 0.48}, "methods_agree_on_that_one's_sign": true, "diffusivity": {"100 °C": {"log10_of_D_in_cm²/s": {"r²SCAN": -20.9, "HSE06": -21.6, "DD-PBE0": -22.0, "HISS": -23.1, "HSE06, relaxed": -21.4}, "range_in_decades": 2.2, "log10_of_D_at_the_edge": "the same", "proton's_over_deuteron's_in_r²SCAN": 2.3}, "200 °C": {"log10_of_D_in_cm²/s": {"r²SCAN": -16.8, "HSE06": -17.4, "DD-PBE0": -17.6, "HISS": -18.5, "HSE06, relaxed": -17.2}, "range_in_decades": 1.7, "log10_of_D_at_the_edge": "the same", "proton's_over_deuteron's_in_r²SCAN": 1.9}, "300 °C": {"log10_of_D_in_cm²/s": {"r²SCAN": -14.1, "HSE06": -14.6, "DD-PBE0": -14.8, "HISS": -15.5, "HSE06, relaxed": -14.5}, "range_in_decades": 1.4, "log10_of_D_at_the_edge": "the same", "proton's_over_deuteron's_in_r²SCAN": 1.7}, "400 °C": {"log10_of_D_in_cm²/s": {"r²SCAN": -12.3, "HSE06": -12.6, "DD-PBE0": -12.8, "HISS": -13.4, "HSE06, relaxed": -12.5}, "range_in_decades": 1.1, "log10_of_D_at_the_edge": "the same", "proton's_over_deuteron's_in_r²SCAN": 1.6}}, "Arrhenius_fit_of_D": {"activation_energy_eV": {"r²SCAN": 1.43, "HSE06": 1.49, "DD-PBE0": 1.52, "HISS": 1.61, "HSE06, relaxed": 1.48}, "log10_of_D0_in_cm²/s": {"r²SCAN": -1.5, "HSE06": -1.4, "DD-PBE0": -1.4, "HISS": -1.3, "HSE06, relaxed": -1.4}}, "notes": ["The defect was undone at 62 minima of charge +1, and the film gained under 0.05 eV at each.", "At 2 of the converged sites and tops the run in relaxed HSE06 failed or moved away, so the HSE06 single point stands in, plus the others' mean change on relaxing."], "run_times": ["rough r²SCAN relaxations of a search, in our DFT code, 14 runs (180 atoms): 33 to 299 s each on 8 vCPUs (AMD EPYC, Intel Xeon).", "rough r²SCAN searches for saddles, from guesses or nudged elastic bands, with their descents, in our DFT code, 120 runs (181 atoms): 24 to 142 s each on one H200.", "rough r²SCAN relaxations of a search, in our DFT code, 54 runs (180 atoms): 7 to 18 s each on one H200.", "rough r²SCAN searches for saddles, from guesses or nudged elastic bands, with their descents, in our DFT code, 3 runs (181 atoms): 525 to 1,824 s each on 8 vCPUs (Intel Xeon).", "r²SCAN relaxation and single point, in our DFT code, 4 runs (181 atoms): 11 to 15 s each on one H200.", "single points in HSE06, DD-PBE0, HISS, with the search for lower states, in our DFT code, 14 runs (181 atoms): 36 to 51 s each on one H200.", "HSE06 relaxation and single point, in our DFT code, 4 runs (181 atoms): 20 to 22 s each on one H200.", "the whole cell's rough r²SCAN force constants, by finite differences, in our DFT code, 14 runs (181 atoms): 122 to 175 s each on one H200.", "r²SCAN saddle search and single point, in our DFT code, 10 runs (181 atoms): 13 to 18 s each on one H200.", "HSE06 saddle search and single point, in our DFT code, 10 runs (181 atoms): 26 to 73 s each on one H200.", "the molecule H₂ in each method, in our DFT code (2 atoms): 43 s on one H200.", "r²SCAN saddle search and single point, in our DFT code, 6 runs (181 atoms): 223 to 299 s each on 8 vCPUs (AMD EPYC).", "single points in HSE06, DD-PBE0, HISS, with the search for lower states, in our DFT code, 6 runs (181 atoms): 40 to 68 s each on one H100.", "HSE06 saddle search and single point, in our DFT code, 5 runs (181 atoms): 32 to 34 s each on one H100.", "the whole cell's rough r²SCAN force constants, by finite differences, in our DFT code, 6 runs (181 atoms): 143 to 166 s each on one H100."]}